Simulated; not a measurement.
{"material": "amorphous GaNbO₄ on GaN", "family": "amorphous insulators on GaN and silicon carbide", "design": {"channel": "GaN", "host": "Nb", "guest": "Ga", "share": 0.5, "nitrogen": 0}, "what": "one periodic stack of amorphous GaNbO₄ and GaN(0001), with two interfaces", "formula": "Ga139Nb19H18N120O85", "method": "Quenched from the melt with the learned potential PET-MAD, and partly relaxed in r²SCAN with the channel's inner planes held. The barriers use this stack's line-up, HSE06 edges for the channel, and dielectric-dependent PBE0 edges for the vibrating glass. The channel is two mirrored halves, whose backs are capped with hydrogen and face each other across a gap.", "check_against_measurements": {"summary": "Barriers for holes were compared with 18 photoemission values from three groups, mostly of simple oxides on GaN. A change of insulator within one group's values was 0.63 eV off, against 1.03 eV for predicting no change, but among the metal oxides alone it was hardly better than predicting no change. Barriers for electrons failed the same check (1.6 eV off, no better than no change), and oxynitrides, the interface's own dipole and the other properties are unchecked.", "properties": {"barrier for holes": {"bar": "missed, with an error in a change of 0.63 eV, where 0.5 was allowed and predicting no change gives 1.03", "least_change_taken_as_resolved": "0.65 eV"}}, "failed": {"barrier for electrons": "an error in a change of 1.63 eV, against a bar of 0.50 and 1.60 for predicting no change"}}, "known_limit": "Against 12 measured cases on GaN and SiC, ten of this method's conduction edges were within about 0.8 eV, as often high as low. MgO's was about 3 eV too low, and that of an oxide of Al and Ti 1.5 eV too high. So a change in the barrier for electrons between insulators was no better than predicting none.", "caveats": ["By our own rule, a cell is partly crystallised if its cations' strongest Bragg peak is over half a perfect crystal's. Glassy ones have 0.15 to 0.4 of it, and some lie between.", "The hybrid's gaps of these glasses can miss those of real films by about 2 eV either way. Silica's is 9.9 eV against a measured 8.9 (Afanas'ev and Stesmans, 2000), and MgO's barriers on GaN are 2.3 eV for holes and 0.1 for electrons, against a measured 1.2 and 2.8 (Supardan and colleagues, 2019)."], "against_photoemission": "This very pair wasn't compared. In the check's Ga₂O₃ on GaN, the insulator's conduction edge over the channel's valence edge is 0.38 eV below one group's measured value, and the barrier for holes is within 0.1 eV of one group's measured value. This design may miss by another amount.", "quench_ps": 14.1, "partly_crystallised": false, "strongest_bragg_peak_of_the_cations": 0.259, "barriers_ev": {"electrons": 0.656, "holes": 1.824}, "r2scan_gap_at_one_k_point_ev": 2.28, "largest_force_left_ev_angstrom": 0.108, "structure_from_learned_potential": {"lattice_angstrom": [[9.567, 5.524, 0.0], [-9.567, 5.524, 0.0], [0.0, 0.0, 47.771]], "sites_fractional": [["Ga", 0.0023, 0.5038, 0.5871], ["Ga", 0.1701, 0.8356, 0.5862], ["Ga", 0.005, 0.0056, 0.5875], ["Ga", 0.1698, 0.3406, 0.5873], ["Ga", 0.3354, 0.6689, 0.5869], ["Ga", 0.3345, 0.1687, 0.5878], ["Ga", 0.5053, 0.5036, 0.5859], ["Ga", 0.6756, 0.8412, 0.5891], ["Ga", 0.5006, 0.0041, 0.5872], ["Ga", 0.6676, 0.3353, 0.5863], ["Ga", 0.8364, 0.6701, 0.5862], ["Ga", 0.834, 0.1709, 0.5881], ["N", 0.1681, 0.6684, 0.5732], ["N", 0.3348, 0.0026, 0.5732], ["N", 0.1702, 0.1733, 0.5746], ["N", 0.3387, 0.5044, 0.5736], ["N", 0.5057, 0.8374, 0.5753], ["N", 0.5, 0.3333, 0.5734], ["N", 0.6713, 0.6746, 0.5737], ["N", 0.8389, 0.0069, 0.5742], ["N", 0.6671, 0.1683, 0.5734], ["N", 0.8346, 0.5023, 0.5735], ["N", 0.0036, 0.8374, 0.5735], ["N", 0.0004, 0.336, 0.574], ["Ga", 0.1666, 0.6667, 0.5328], ["Ga", 0.3337, 0.0005, 0.5329], ["Ga", 0.1672, 0.1676, 0.5335], ["Ga", 0.334, 0.5005, 0.533], ["Ga", 0.5014, 0.834, 0.5337], ["Ga", 0.4997, 0.3327, 0.5329], ["Ga", 0.6675, 0.6685, 0.5331], ["Ga", 0.834, 0.001, 0.5335], ["Ga", 0.6668, 0.1666, 0.533], ["Ga", 0.8336, 0.5002, 0.5329], ["Ga", 0.0006, 0.834, 0.5329], ["Ga", 0.9996, 0.3333, 0.5333], ["N", 0.0, 0.5, 0.5196], ["N", 0.1667, 0.8333, 0.5196], ["N", 0.0, 0.0, 0.5196], ["N", 0.1667, 0.3333, 0.5196], ["N", 0.3333, 0.6667, 0.5196], ["N", 0.3333, 0.1667, 0.5196], ["N", 0.5, 0.5, 0.5196], ["N", 0.6667, 0.8333, 0.5196], ["N", 0.5, 0.0, 0.5196], ["N", 0.6667, 0.3333, 0.5196], ["N", 0.8333, 0.6667, 0.5196], ["N", 0.8333, 0.1667, 0.5196], ["Ga", 0.0, 0.5, 0.4786], ["Ga", 0.1667, 0.8333, 0.4786], ["Ga", 0.0, 0.0, 0.4786], ["Ga", 0.1667, 0.3333, 0.4786], ["Ga", 0.3333, 0.6667, 0.4786], ["Ga", 0.3333, 0.1667, 0.4786], ["Ga", 0.5, 0.5, 0.4786], ["Ga", 0.6667, 0.8333, 0.4786], ["Ga", 0.5, 0.0, 0.4786], ["Ga", 0.6667, 0.3333, 0.4786], ["Ga", 0.8333, 0.6667, 0.4786], ["Ga", 0.8333, 0.1667, 0.4786], ["N", 0.1667, 0.6667, 0.4652], ["N", 0.3333, 1.0, 0.4652], ["N", 0.1667, 0.1667, 0.4652], ["N", 0.3333, 0.5, 0.4652], ["N", 0.5, 0.8333, 0.4652], ["N", 0.5, 0.3333, 0.4652], ["N", 0.6667, 0.6667, 0.4652], ["N", 0.8333, 1.0, 0.4652], ["N", 0.6667, 0.1667, 0.4652], ["N", 0.8333, 0.5, 0.4652], ["N", 0.0, 0.8333, 0.4652], ["N", 1.0, 0.3333, 0.4652], ["Ga", 0.1667, 0.6667, 0.4242], ["Ga", 0.3333, 1.0, 0.4242], ["Ga", 0.1667, 0.1667, 0.4242], ["Ga", 0.3333, 0.5, 0.4242], ["Ga", 0.5, 0.8333, 0.4242], ["Ga", 0.5, 0.3333, 0.4242], ["Ga", 0.6667, 0.6667, 0.4242], ["Ga", 0.8333, 1.0, 0.4242], ["Ga", 0.6667, 0.1667, 0.4242], ["Ga", 0.8333, 0.5, 0.4242], ["Ga", 0.0, 0.8333, 0.4242], ["Ga", 1.0, 0.3333, 0.4242], ["N", 0.0, 0.5, 0.4108], ["N", 0.1667, 0.8333, 0.4108], ["N", 0.0, 0.0, 0.4108], ["N", 0.1667, 0.3333, 0.4108], ["N", 0.3333, 0.6667, 0.4108], ["N", 0.3333, 0.1667, 0.4108], ["N", 0.5, 0.5, 0.4108], ["N", 0.6667, 0.8333, 0.4108], ["N", 0.5, 0.0, 0.4108], ["N", 0.6667, 0.3333, 0.4108], ["N", 0.8333, 0.6667, 0.4108], ["N", 0.8333, 0.1667, 0.4108], ["Ga", 0.0, 0.5, 0.3699], ["Ga", 0.1667, 0.8333, 0.3699], ["Ga", 0.0, 0.0, 0.3699], ["Ga", 0.1667, 0.3333, 0.3699], ["Ga", 0.3333, 0.6667, 0.3699], ["Ga", 0.3333, 0.1667, 0.3699], ["Ga", 0.5, 0.5, 0.3699], ["Ga", 0.6667, 0.8333, 0.3699], ["Ga", 0.5, 0.0, 0.3699], ["Ga", 0.6667, 0.3333, 0.3699], ["Ga", 0.8333, 0.6667, 0.3699], ["Ga", 0.8333, 0.1667, 0.3699], ["N", 0.1667, 0.6667, 0.3565], ["N", 0.3333, 1.0, 0.3565], ["N", 0.1667, 0.1667, 0.3565], ["N", 0.3333, 0.5, 0.3565], ["N", 0.5, 0.8333, 0.3565], ["N", 0.5, 0.3333, 0.3565], ["N", 0.6667, 0.6667, 0.3565], ["N", 0.8333, 1.0, 0.3565], ["N", 0.6667, 0.1667, 0.3565], ["N", 0.8333, 0.5, 0.3565], ["N", 0.0, 0.8333, 0.3565], ["N", 1.0, 0.3333, 0.3565], ["H", 0.3333, 1.0, 0.3351], ["H", 0.1667, 0.1667, 0.3351], ["H", 0.3333, 0.5, 0.3351], ["H", 0.5, 0.8333, 0.3351], ["H", 0.6667, 0.6667, 0.3351], ["H", 0.6667, 0.1667, 0.3351], ["H", 0.8333, 0.5, 0.3351], ["H", 0.0, 0.8333, 0.3351], ["H", 1.0, 0.3333, 0.3351], ["Ga", 0.0006, 0.5015, 0.0013], ["Ga", 0.1685, 0.8358, 0.0025], ["Ga", 0.0003, 0.0027, 0.003], ["Ga", 0.1735, 0.3394, 0.9994], ["Ga", 0.3383, 0.6693, 0.9999], ["Ga", 0.3298, 0.1676, 0.0023], ["Ga", 0.5056, 0.508, 0.0019], ["Ga", 0.6688, 0.8416, 0.9984], ["Ga", 0.4949, 0.0005, 0.9986], ["Ga", 0.6659, 0.3413, 0.9982], ["Ga", 0.835, 0.6738, 0.9983], ["Ga", 0.8381, 0.1702, 0.0006], ["N", 0.1693, 0.6676, 0.0137], ["N", 0.3334, 0.0028, 0.0151], ["N", 0.1652, 0.1722, 0.0144], ["N", 0.336, 0.5035, 0.014], ["N", 0.4998, 0.8377, 0.013], ["N", 0.4987, 0.3353, 0.0135], ["N", 0.6725, 0.6766, 0.0136], ["N", 0.8333, 0.0043, 0.0145], ["N", 0.6668, 0.1713, 0.0107], ["N", 0.8345, 0.5052, 0.0125], ["N", 0.0009, 0.8338, 0.0142], ["N", 0.0042, 0.3367, 0.0135], ["Ga", 0.1675, 0.6666, 0.0545], ["Ga", 0.3338, 0.0001, 0.055], ["Ga", 0.1664, 0.1679, 0.0549], ["Ga", 0.3333, 0.5004, 0.0545], ["Ga", 0.5002, 0.834, 0.0538], ["Ga", 0.5003, 0.3336, 0.0544], ["Ga", 0.6684, 0.6691, 0.0541], ["Ga", 0.8324, 1.0, 0.0547], ["Ga", 0.6663, 0.1673, 0.0531], ["Ga", 0.8333, 0.5011, 0.0538], ["Ga", 0.9995, 0.8323, 0.0547], ["Ga", 0.001, 0.3335, 0.0543], ["N", 0.0, 0.5, 0.0678], ["N", 0.1667, 0.8333, 0.0678], ["N", 0.0, 0.0, 0.0678], ["N", 0.1667, 0.3333, 0.0678], ["N", 0.3333, 0.6667, 0.0678], ["N", 0.3333, 0.1667, 0.0678], ["N", 0.5, 0.5, 0.0678], ["N", 0.6667, 0.8333, 0.0678], ["N", 0.5, 0.0, 0.0678], ["N", 0.6667, 0.3333, 0.0678], ["N", 0.8333, 0.6667, 0.0678], ["N", 0.8333, 0.1667, 0.0678], ["Ga", 0.0, 0.5, 0.1087], ["Ga", 0.1667, 0.8333, 0.1087], ["Ga", 0.0, 0.0, 0.1087], ["Ga", 0.1667, 0.3333, 0.1087], ["Ga", 0.3333, 0.6667, 0.1087], ["Ga", 0.3333, 0.1667, 0.1087], ["Ga", 0.5, 0.5, 0.1087], ["Ga", 0.6667, 0.8333, 0.1087], ["Ga", 0.5, 0.0, 0.1087], ["Ga", 0.6667, 0.3333, 0.1087], ["Ga", 0.8333, 0.6667, 0.1087], ["Ga", 0.8333, 0.1667, 0.1087], ["N", 0.1667, 0.6667, 0.1221], ["N", 0.3333, 1.0, 0.1221], ["N", 0.1667, 0.1667, 0.1221], ["N", 0.3333, 0.5, 0.1221], ["N", 0.5, 0.8333, 0.1221], ["N", 0.5, 0.3333, 0.1221], ["N", 0.6667, 0.6667, 0.1221], ["N", 0.8333, 1.0, 0.1221], ["N", 0.6667, 0.1667, 0.1221], ["N", 0.8333, 0.5, 0.1221], ["N", 0.0, 0.8333, 0.1221], ["N", 1.0, 0.3333, 0.1221], ["Ga", 0.1667, 0.6667, 0.1631], ["Ga", 0.3333, 1.0, 0.1631], ["Ga", 0.1667, 0.1667, 0.1631], ["Ga", 0.3333, 0.5, 0.1631], ["Ga", 0.5, 0.8333, 0.1631], ["Ga", 0.5, 0.3333, 0.1631], ["Ga", 0.6667, 0.6667, 0.1631], ["Ga", 0.8333, 1.0, 0.1631], ["Ga", 0.6667, 0.1667, 0.1631], ["Ga", 0.8333, 0.5, 0.1631], ["Ga", 0.0, 0.8333, 0.1631], ["Ga", 1.0, 0.3333, 0.1631], ["N", 0.0, 0.5, 0.1765], ["N", 0.1667, 0.8333, 0.1765], ["N", 0.0, 0.0, 0.1765], ["N", 0.1667, 0.3333, 0.1765], ["N", 0.3333, 0.6667, 0.1765], ["N", 0.3333, 0.1667, 0.1765], ["N", 0.5, 0.5, 0.1765], ["N", 0.6667, 0.8333, 0.1765], ["N", 0.5, 0.0, 0.1765], ["N", 0.6667, 0.3333, 0.1765], ["N", 0.8333, 0.6667, 0.1765], ["N", 0.8333, 0.1667, 0.1765], ["Ga", 0.0, 0.5, 0.2175], ["Ga", 0.1667, 0.8333, 0.2175], ["Ga", 0.0, 0.0, 0.2175], ["Ga", 0.1667, 0.3333, 0.2175], ["Ga", 0.3333, 0.6667, 0.2175], ["Ga", 0.3333, 0.1667, 0.2175], ["Ga", 0.5, 0.5, 0.2175], ["Ga", 0.6667, 0.8333, 0.2175], ["Ga", 0.5, 0.0, 0.2175], ["Ga", 0.6667, 0.3333, 0.2175], ["Ga", 0.8333, 0.6667, 0.2175], ["Ga", 0.8333, 0.1667, 0.2175], ["N", 0.1667, 0.6667, 0.2309], ["N", 0.3333, 1.0, 0.2309], ["N", 0.1667, 0.1667, 0.2309], ["N", 0.3333, 0.5, 0.2309], ["N", 0.5, 0.8333, 0.2309], ["N", 0.5, 0.3333, 0.2309], ["N", 0.6667, 0.6667, 0.2309], ["N", 0.8333, 1.0, 0.2309], ["N", 0.6667, 0.1667, 0.2309], ["N", 0.8333, 0.5, 0.2309], ["N", 0.0, 0.8333, 0.2309], ["N", 1.0, 0.3333, 0.2309], ["H", 0.3333, 1.0, 0.2522], ["H", 0.1667, 0.1667, 0.2522], ["H", 0.3333, 0.5, 0.2522], ["H", 0.5, 0.8333, 0.2522], ["H", 0.6667, 0.6667, 0.2522], ["H", 0.6667, 0.1667, 0.2522], ["H", 0.8333, 0.5, 0.2522], ["H", 0.0, 0.8333, 0.2522], ["H", 1.0, 0.3333, 0.2522], ["O", 0.5691, 0.6175, 0.7723], ["Nb", 0.2131, 0.0576, 0.8194], ["O", 0.728, 0.4299, 0.9055], ["Nb", 0.3897, 0.4283, 0.7899], ["O", 0.6631, 0.8781, 0.9617], ["O", 0.761, 0.3994, 0.745], ["O", 0.2894, 0.5355, 0.9083], ["O", 0.3292, 0.0113, 0.6694], ["O", 0.2728, 0.1217, 0.9655], ["O", 0.6397, 0.5452, 0.7224], ["Nb", 0.9364, 0.3712, 0.8225], ["O", 0.8392, 0.8926, 0.8574], ["O", 0.7885, 0.1904, 0.7248], ["O", 0.5142, 0.8551, 0.6639], ["O", 0.8227, 0.6863, 0.959], ["O", 0.1791, 0.8375, 0.6253], ["Nb", 0.9062, 0.3603, 0.7473], ["O", 0.6664, 0.3323, 0.6252], ["O", 0.1787, 0.3867, 0.6245], ["O", 0.2538, 0.4623, 0.7727], ["O", 0.5064, 0.2128, 0.7169], ["Ga", 0.587, 0.3732, 0.7378], ["Nb", 0.9296, 0.87, 0.9332], ["O", 0.7581, 0.1019, 0.8454], ["Ga", 0.1908, 0.725, 0.8295], ["O", 0.747, 0.3322, 0.8283], ["Nb", 0.6604, 0.5212, 0.9352], ["Ga", 0.0225, 0.3426, 0.9457], ["Nb", 0.2989, 0.0094, 0.9412], ["Ga", 0.7279, 0.7232, 0.8741], ["O", 0.0067, 0.8354, 0.6655], ["O", 0.5293, 0.3393, 0.6677], ["Ga", 0.3484, 0.038, 0.7075], ["O", 0.9494, 0.4782, 0.8631], ["Ga", 0.3416, 0.8337, 0.6462], ["O", 0.1288, 0.6597, 0.912], ["Ga", 0.1679, 0.9872, 0.6449], ["O", 0.0013, 0.0966, 0.7329], ["O", 0.6795, 0.6781, 0.6671], ["O", 0.1695, 0.8196, 0.9633], ["O", 0.5011, 0.4828, 0.9169], ["O", 0.342, 0.5494, 0.672], ["Nb", 0.6564, 0.5007, 0.6514], ["Nb", 0.7584, 0.4278, 0.8673], ["O", 0.4216, 0.5463, 0.8222], ["O", 0.1255, 0.0141, 0.7831], ["O", 0.0236, 0.2846, 0.8388], ["O", 0.4527, 0.1945, 0.9251], ["Ga", 0.6875, 0.0159, 0.6494], ["O", 0.5432, 0.5044, 0.623], ["O", 0.0627, 0.5556, 0.8116], ["O", 0.6829, 0.105, 0.9188], ["O", 0.481, 0.9788, 0.7142], ["O", 0.6604, 0.3962, 0.9618], ["Ga", 0.8574, 0.8371, 0.6443], ["Ga", 0.1719, 0.6662, 0.9495], ["O", 0.8238, 0.0511, 0.6777], ["Ga", 0.836, 0.3431, 0.6465], ["O", 0.4107, 0.1177, 0.8247], ["O", 0.0439, 0.3602, 0.7244], ["O", 0.8732, 0.0251, 0.8018], ["Ga", 0.5062, 0.8491, 0.7308], ["Nb", 0.6684, 0.7009, 0.7414], ["O", 0.491, 0.0066, 0.6264], ["O", 0.1003, 0.0842, 0.8432], ["O", 0.9134, 0.3036, 0.7848], ["Ga", 0.6925, 0.9592, 0.7887], ["O", 0.9749, 0.9693, 0.9657], ["Nb", 0.1824, 0.5068, 0.6519], ["O", 0.1719, 0.678, 0.6659], ["Ga", 0.4941, 0.171, 0.6462], ["Ga", 0.0048, 0.6695, 0.6504], ["O", 0.0464, 0.5623, 0.7564], ["Ga", 0.3666, 0.5124, 0.9418], ["Nb", 0.9023, 0.0617, 0.8396], ["O", 0.1872, 0.9755, 0.7264], ["O", 0.6074, 0.8173, 0.8145], ["O", 0.4677, 0.3511, 0.7659], ["O", 0.8684, 0.9813, 0.9164], ["O", 0.8435, 0.6738, 0.6251], ["O", 0.1919, 0.3633, 0.9595], ["O", 0.721, 0.8778, 0.6277], ["O", 0.3255, 0.6532, 0.9606], ["O", 0.5962, 0.219, 0.8685], ["O", 0.0197, 0.4983, 0.9622], ["Nb", 0.22, 0.6144, 0.7712], ["O", 0.2548, 0.6483, 0.8564], ["O", 0.5171, 0.5421, 0.9644], ["Nb", 0.982, 0.2014, 0.6954], ["O", 0.1122, 0.933, 0.9208], ["O", 0.8786, 0.1852, 0.9619], ["O", 0.38, 0.9543, 0.9054], ["O", 0.0174, 0.995, 0.626], ["O", 0.8103, 0.1778, 0.6264], ["O", 0.7339, 0.5726, 0.8567], ["Nb", 0.5707, 0.0975, 0.8314], ["Nb", 0.044, 0.9732, 0.747], ["O", 0.1624, 0.8704, 0.8292], ["O", 0.6565, 0.1742, 0.6676], ["O", 0.7801, 0.7019, 0.9096], ["O", 0.8333, 0.5043, 0.6647], ["O", 0.998, 0.3588, 0.6693], ["O", 0.3173, 0.7378, 0.8016], ["O", 0.1223, 0.1906, 0.6822], ["O", 0.3147, 0.6724, 0.6249], ["O", 0.6181, 0.0725, 0.7955], ["O", 0.0132, 0.362, 0.9081], ["Ga", 0.7628, 0.0261, 0.9398], ["O", 0.4752, 0.9191, 0.845], ["Nb", 0.1429, 0.5318, 0.8905], ["Nb", 0.5401, 0.1221, 0.9041], ["Nb", 0.4657, 0.7217, 0.8389], ["O", 0.441, 0.0001, 0.9619], ["O", 0.2909, 0.2649, 0.8085], ["O", 0.997, 0.5061, 0.6261], ["O", 0.3326, 0.7263, 0.7438], ["Ga", 0.635, 0.1557, 0.7058], ["O", 0.6566, 0.8891, 0.7537], ["Ga", 0.5237, 0.6985, 0.6739], ["O", 0.5577, 0.7335, 0.7126], ["O", 0.5568, 0.712, 0.8697], ["O", 0.3291, 0.1461, 0.6263], ["O", 0.8703, 0.8038, 0.7472]]}, "structure_after_r2scan": {"lattice_angstrom": [[9.567, 5.524, 0.0], [-9.567, 5.524, 0.0], [0.0, 0.0, 47.771]], "sites_fractional": [["Ga", 0.0005, 0.4997, 0.587], ["Ga", 0.1675, 0.8318, 0.5862], ["Ga", 0.0022, 0.0014, 0.5874], ["Ga", 0.1681, 0.3369, 0.5869], ["Ga", 0.3331, 0.6655, 0.587], ["Ga", 0.3324, 0.1646, 0.5881], ["Ga", 0.5038, 0.4998, 0.5863], ["Ga", 0.6729, 0.8367, 0.5885], ["Ga", 0.4988, 0.0002, 0.5869], ["Ga", 0.6658, 0.3314, 0.5865], ["Ga", 0.8348, 0.6663, 0.5864], ["Ga", 0.832, 0.167, 0.5878], ["N", 0.1662, 0.665, 0.5732], ["N", 0.3328, 0.9992, 0.5733], ["N", 0.1685, 0.1695, 0.5747], ["N", 0.3376, 0.5017, 0.5738], ["N", 0.5033, 0.8336, 0.575], ["N", 0.4983, 0.3296, 0.5737], ["N", 0.6696, 0.6702, 0.5738], ["N", 0.8369, 0.0034, 0.5741], ["N", 0.6653, 0.1651, 0.5734], ["N", 0.8329, 0.4988, 0.5737], ["N", 0.0014, 0.8337, 0.5735], ["N", 0.9988, 0.3326, 0.5739], ["Ga", 0.1664, 0.6664, 0.5328], ["Ga", 0.3335, 0.0002, 0.5329], ["Ga", 0.1671, 0.1671, 0.5335], ["Ga", 0.334, 0.5004, 0.533], ["Ga", 0.5009, 0.8335, 0.5336], ["Ga", 0.4995, 0.3322, 0.533], ["Ga", 0.6673, 0.6678, 0.5331], ["Ga", 0.8339, 0.0007, 0.5333], ["Ga", 0.6665, 0.1664, 0.5329], ["Ga", 0.8334, 0.4999, 0.533], ["Ga", 0.0002, 0.8335, 0.5329], ["Ga", 0.9994, 0.3329, 0.5332], ["N", 0.0, 0.5, 0.5196], ["N", 0.1667, 0.8333, 0.5196], ["N", 0.0, 0.0, 0.5196], ["N", 0.1667, 0.3333, 0.5196], ["N", 0.3333, 0.6667, 0.5196], ["N", 0.3333, 0.1667, 0.5196], ["N", 0.5, 0.5, 0.5196], ["N", 0.6667, 0.8333, 0.5196], ["N", 0.5, 0.0, 0.5196], ["N", 0.6667, 0.3333, 0.5196], ["N", 0.8333, 0.6667, 0.5196], ["N", 0.8333, 0.1667, 0.5196], ["Ga", 0.0, 0.5, 0.4786], ["Ga", 0.1667, 0.8333, 0.4786], ["Ga", 0.0, 0.0, 0.4786], ["Ga", 0.1667, 0.3333, 0.4786], ["Ga", 0.3333, 0.6667, 0.4786], ["Ga", 0.3333, 0.1667, 0.4786], ["Ga", 0.5, 0.5, 0.4786], ["Ga", 0.6667, 0.8333, 0.4786], ["Ga", 0.5, 0.0, 0.4786], ["Ga", 0.6667, 0.3333, 0.4786], ["Ga", 0.8333, 0.6667, 0.4786], ["Ga", 0.8333, 0.1667, 0.4786], ["N", 0.1667, 0.6667, 0.4652], ["N", 0.3333, 1.0, 0.4652], ["N", 0.1667, 0.1667, 0.4652], ["N", 0.3333, 0.5, 0.4652], ["N", 0.5, 0.8333, 0.4652], ["N", 0.5, 0.3333, 0.4652], ["N", 0.6667, 0.6667, 0.4652], ["N", 0.8333, 1.0, 0.4652], ["N", 0.6667, 0.1667, 0.4652], ["N", 0.8333, 0.5, 0.4652], ["N", 0.0, 0.8333, 0.4652], ["N", 1.0, 0.3333, 0.4652], ["Ga", 0.1667, 0.6667, 0.4242], ["Ga", 0.3333, 1.0, 0.4242], ["Ga", 0.1667, 0.1667, 0.4242], ["Ga", 0.3333, 0.5, 0.4242], ["Ga", 0.5, 0.8333, 0.4242], ["Ga", 0.5, 0.3333, 0.4242], ["Ga", 0.6667, 0.6667, 0.4242], ["Ga", 0.8333, 1.0, 0.4242], ["Ga", 0.6667, 0.1667, 0.4242], ["Ga", 0.8333, 0.5, 0.4242], ["Ga", 0.0, 0.8333, 0.4242], ["Ga", 1.0, 0.3333, 0.4242], ["N", 0.0, 0.5, 0.4108], ["N", 0.1667, 0.8333, 0.4108], ["N", 0.0, 0.0, 0.4108], ["N", 0.1667, 0.3333, 0.4108], ["N", 0.3333, 0.6667, 0.4108], ["N", 0.3333, 0.1667, 0.4108], ["N", 0.5, 0.5, 0.4108], ["N", 0.6667, 0.8333, 0.4108], ["N", 0.5, 0.0, 0.4108], ["N", 0.6667, 0.3333, 0.4108], ["N", 0.8333, 0.6667, 0.4108], ["N", 0.8333, 0.1667, 0.4108], ["Ga", 0.0, 0.5, 0.3699], ["Ga", 0.1667, 0.8333, 0.3699], ["Ga", 0.0, 0.0, 0.3699], ["Ga", 0.1667, 0.3333, 0.3699], ["Ga", 0.3333, 0.6667, 0.3699], ["Ga", 0.3333, 0.1667, 0.3699], ["Ga", 0.5, 0.5, 0.3699], ["Ga", 0.6667, 0.8333, 0.3699], ["Ga", 0.5, 0.0, 0.3699], ["Ga", 0.6667, 0.3333, 0.3699], ["Ga", 0.8333, 0.6667, 0.3699], ["Ga", 0.8333, 0.1667, 0.3699], ["N", 0.1667, 0.6667, 0.3565], ["N", 0.3333, 1.0, 0.3565], ["N", 0.1667, 0.1667, 0.3565], ["N", 0.3333, 0.5, 0.3565], ["N", 0.5, 0.8333, 0.3565], ["N", 0.5, 0.3333, 0.3565], ["N", 0.6667, 0.6667, 0.3565], ["N", 0.8333, 1.0, 0.3565], ["N", 0.6667, 0.1667, 0.3565], ["N", 0.8333, 0.5, 0.3565], ["N", 0.0, 0.8333, 0.3565], ["N", 1.0, 0.3333, 0.3565], ["H", 0.3333, 1.0, 0.3351], ["H", 0.1667, 0.1667, 0.3351], ["H", 0.3333, 0.5, 0.3351], ["H", 0.5, 0.8333, 0.3351], ["H", 0.6667, 0.6667, 0.3351], ["H", 0.6667, 0.1667, 0.3351], ["H", 0.8333, 0.5, 0.3351], ["H", 0.0, 0.8333, 0.3351], ["H", 1.0, 0.3333, 0.3351], ["Ga", 0.9987, 0.4973, 0.0013], ["Ga", 0.1667, 0.8313, 0.0018], ["Ga", 0.9986, 0.9985, 0.0025], ["Ga", 0.1718, 0.3355, 0.9998], ["Ga", 0.3365, 0.6655, 0.9995], ["Ga", 0.3269, 0.1624, 0.0019], ["Ga", 0.504, 0.5037, 0.0018], ["Ga", 0.6666, 0.8376, 0.9985], ["Ga", 0.4917, 0.9966, 0.9985], ["Ga", 0.6645, 0.337, 0.9983], ["Ga", 0.8325, 0.6695, 0.9982], ["Ga", 0.8355, 0.1652, 0.0007], ["N", 0.1678, 0.6635, 0.0135], ["N", 0.3307, 0.9984, 0.015], ["N", 0.1632, 0.1682, 0.0143], ["N", 0.335, 0.5005, 0.0139], ["N", 0.4977, 0.8341, 0.0129], ["N", 0.4967, 0.3309, 0.0132], ["N", 0.6703, 0.6725, 0.0135], ["N", 0.8319, 0.0001, 0.0145], ["N", 0.6649, 0.1673, 0.0107], ["N", 0.833, 0.5017, 0.0125], ["N", 0.9995, 0.8299, 0.0139], ["N", 0.0021, 0.3325, 0.0135], ["Ga", 0.1674, 0.6663, 0.0544], ["Ga", 0.3334, 0.9996, 0.055], ["Ga", 0.1661, 0.1673, 0.0548], ["Ga", 0.3333, 0.5002, 0.0545], ["Ga", 0.4998, 0.8336, 0.0537], ["Ga", 0.4997, 0.3329, 0.0543], ["Ga", 0.6682, 0.6687, 0.0541], ["Ga", 0.8324, 0.9995, 0.0547], ["Ga", 0.6658, 0.1666, 0.0532], ["Ga", 0.8331, 0.5008, 0.0538], ["Ga", 0.9995, 0.832, 0.0545], ["Ga", 0.0007, 0.333, 0.0544], ["N", 0.0, 0.5, 0.0678], ["N", 0.1667, 0.8333, 0.0678], ["N", 0.0, 0.0, 0.0678], ["N", 0.1667, 0.3333, 0.0678], ["N", 0.3333, 0.6667, 0.0678], ["N", 0.3333, 0.1667, 0.0678], ["N", 0.5, 0.5, 0.0678], ["N", 0.6667, 0.8333, 0.0678], ["N", 0.5, 0.0, 0.0678], ["N", 0.6667, 0.3333, 0.0678], ["N", 0.8333, 0.6667, 0.0678], ["N", 0.8333, 0.1667, 0.0678], ["Ga", 0.0, 0.5, 0.1087], ["Ga", 0.1667, 0.8333, 0.1087], ["Ga", 0.0, 0.0, 0.1087], ["Ga", 0.1667, 0.3333, 0.1087], ["Ga", 0.3333, 0.6667, 0.1087], ["Ga", 0.3333, 0.1667, 0.1087], ["Ga", 0.5, 0.5, 0.1087], ["Ga", 0.6667, 0.8333, 0.1087], ["Ga", 0.5, 0.0, 0.1087], ["Ga", 0.6667, 0.3333, 0.1087], ["Ga", 0.8333, 0.6667, 0.1087], ["Ga", 0.8333, 0.1667, 0.1087], ["N", 0.1667, 0.6667, 0.1221], ["N", 0.3333, 1.0, 0.1221], ["N", 0.1667, 0.1667, 0.1221], ["N", 0.3333, 0.5, 0.1221], ["N", 0.5, 0.8333, 0.1221], ["N", 0.5, 0.3333, 0.1221], ["N", 0.6667, 0.6667, 0.1221], ["N", 0.8333, 1.0, 0.1221], ["N", 0.6667, 0.1667, 0.1221], ["N", 0.8333, 0.5, 0.1221], ["N", 0.0, 0.8333, 0.1221], ["N", 1.0, 0.3333, 0.1221], ["Ga", 0.1667, 0.6667, 0.1631], ["Ga", 0.3333, 1.0, 0.1631], ["Ga", 0.1667, 0.1667, 0.1631], ["Ga", 0.3333, 0.5, 0.1631], ["Ga", 0.5, 0.8333, 0.1631], ["Ga", 0.5, 0.3333, 0.1631], ["Ga", 0.6667, 0.6667, 0.1631], ["Ga", 0.8333, 1.0, 0.1631], ["Ga", 0.6667, 0.1667, 0.1631], ["Ga", 0.8333, 0.5, 0.1631], ["Ga", 0.0, 0.8333, 0.1631], ["Ga", 1.0, 0.3333, 0.1631], ["N", 0.0, 0.5, 0.1765], ["N", 0.1667, 0.8333, 0.1765], ["N", 0.0, 0.0, 0.1765], ["N", 0.1667, 0.3333, 0.1765], ["N", 0.3333, 0.6667, 0.1765], ["N", 0.3333, 0.1667, 0.1765], ["N", 0.5, 0.5, 0.1765], ["N", 0.6667, 0.8333, 0.1765], ["N", 0.5, 0.0, 0.1765], ["N", 0.6667, 0.3333, 0.1765], ["N", 0.8333, 0.6667, 0.1765], ["N", 0.8333, 0.1667, 0.1765], ["Ga", 0.0, 0.5, 0.2175], ["Ga", 0.1667, 0.8333, 0.2175], ["Ga", 0.0, 0.0, 0.2175], ["Ga", 0.1667, 0.3333, 0.2175], ["Ga", 0.3333, 0.6667, 0.2175], ["Ga", 0.3333, 0.1667, 0.2175], ["Ga", 0.5, 0.5, 0.2175], ["Ga", 0.6667, 0.8333, 0.2175], ["Ga", 0.5, 0.0, 0.2175], ["Ga", 0.6667, 0.3333, 0.2175], ["Ga", 0.8333, 0.6667, 0.2175], ["Ga", 0.8333, 0.1667, 0.2175], ["N", 0.1667, 0.6667, 0.2309], ["N", 0.3333, 1.0, 0.2309], ["N", 0.1667, 0.1667, 0.2309], ["N", 0.3333, 0.5, 0.2309], ["N", 0.5, 0.8333, 0.2309], ["N", 0.5, 0.3333, 0.2309], ["N", 0.6667, 0.6667, 0.2309], ["N", 0.8333, 1.0, 0.2309], ["N", 0.6667, 0.1667, 0.2309], ["N", 0.8333, 0.5, 0.2309], ["N", 0.0, 0.8333, 0.2309], ["N", 1.0, 0.3333, 0.2309], ["H", 0.3333, 1.0, 0.2522], ["H", 0.1667, 0.1667, 0.2522], ["H", 0.3333, 0.5, 0.2522], ["H", 0.5, 0.8333, 0.2522], ["H", 0.6667, 0.6667, 0.2522], ["H", 0.6667, 0.1667, 0.2522], ["H", 0.8333, 0.5, 0.2522], ["H", 0.0, 0.8333, 0.2522], ["H", 1.0, 0.3333, 0.2522], ["O", 0.5539, 0.584, 0.771], ["Nb", 0.1962, 0.0159, 0.8168], ["O", 0.6976, 0.3891, 0.9037], ["Nb", 0.3789, 0.3912, 0.7898], ["O", 0.6592, 0.8659, 0.9616], ["O", 0.7498, 0.3636, 0.7429], ["O", 0.2805, 0.5175, 0.9082], ["O", 0.325, 0.9933, 0.6687], ["O", 0.2615, 0.1047, 0.9661], ["O", 0.626, 0.5131, 0.721], ["Nb", 0.9137, 0.3244, 0.8228], ["O", 0.8155, 0.8731, 0.8585], ["O", 0.7766, 0.1528, 0.724], ["O", 0.5082, 0.8436, 0.6638], ["O", 0.8165, 0.6736, 0.9589], ["O", 0.1724, 0.8298, 0.6253], ["Nb", 0.8911, 0.3199, 0.7469], ["O", 0.6639, 0.3236, 0.6255], ["O", 0.175, 0.3794, 0.6242], ["O", 0.2423, 0.4219, 0.7717], ["O", 0.4935, 0.1836, 0.7161], ["Ga", 0.5769, 0.3439, 0.7371], ["Nb", 0.9217, 0.8546, 0.9335], ["O", 0.7625, 0.1035, 0.8409], ["Ga", 0.1679, 0.6802, 0.828], ["O", 0.7314, 0.3137, 0.8273], ["Nb", 0.6522, 0.5056, 0.9347], ["Ga", 0.018, 0.3303, 0.9463], ["Nb", 0.2935, 0.9996, 0.9406], ["Ga", 0.7152, 0.699, 0.8742], ["O", 0.0013, 0.8279, 0.6657], ["O", 0.5256, 0.3279, 0.6677], ["Ga", 0.3381, 0.0081, 0.7071], ["O", 0.9341, 0.4432, 0.8631], ["Ga", 0.3349, 0.8259, 0.6466], ["O", 0.1206, 0.6404, 0.9112], ["Ga", 0.1613, 0.9797, 0.6449], ["O", 0.9912, 0.0605, 0.7294], ["O", 0.6758, 0.6701, 0.6672], ["O", 0.1641, 0.8066, 0.9628], ["O", 0.4933, 0.4692, 0.9166], ["O", 0.3346, 0.5376, 0.6714], ["Nb", 0.6526, 0.4911, 0.6518], ["Nb", 0.7458, 0.4035, 0.8652], ["O", 0.4089, 0.5095, 0.8219], ["O", 0.1109, 0.9787, 0.7807], ["O", 0.02, 0.2527, 0.8383], ["O", 0.4427, 0.1905, 0.927], ["Ga", 0.6795, 0.0042, 0.6483], ["O", 0.54, 0.496, 0.6234], ["O", 0.0451, 0.5087, 0.8113], ["O", 0.6778, 0.0968, 0.9189], ["O", 0.4685, 0.9492, 0.7148], ["O", 0.6607, 0.3855, 0.9614], ["Ga", 0.8509, 0.8306, 0.6447], ["Ga", 0.1675, 0.6547, 0.9487], ["O", 0.8212, 0.029, 0.675], ["Ga", 0.8331, 0.3334, 0.6465], ["O", 0.3916, 0.0768, 0.823], ["O", 0.0322, 0.324, 0.7244], ["O", 0.8581, 0.9893, 0.8013], ["Ga", 0.4898, 0.8167, 0.7315], ["Nb", 0.6517, 0.668, 0.7402], ["O", 0.4893, 0.9983, 0.6261], ["O", 0.0809, 0.0398, 0.8408], ["O", 0.8908, 0.2608, 0.7849], ["Ga", 0.6769, 0.9255, 0.7886], ["O", 0.9685, 0.9573, 0.9655], ["Nb", 0.1751, 0.4968, 0.6516], ["O", 0.164, 0.667, 0.6659], ["Ga", 0.4905, 0.1602, 0.6465], ["Ga", 0.9992, 0.662, 0.6505], ["O", 0.0316, 0.52, 0.7569], ["Ga", 0.3609, 0.5002, 0.9416], ["Nb", 0.8965, 0.0368, 0.8384], ["O", 0.1722, 0.9354, 0.7246], ["O", 0.5908, 0.782, 0.8139], ["O", 0.4631, 0.3183, 0.7664], ["O", 0.8564, 0.9615, 0.9163], ["O", 0.8395, 0.666, 0.6254], ["O", 0.1881, 0.353, 0.9599], ["O", 0.7129, 0.867, 0.627], ["O", 0.3215, 0.6427, 0.9601], ["O", 0.5836, 0.1934, 0.8671], ["O", 0.0173, 0.4876, 0.9622], ["Nb", 0.206, 0.5721, 0.7711], ["O", 0.242, 0.6179, 0.8557], ["O", 0.5126, 0.5279, 0.9639], ["Nb", 0.9773, 0.1773, 0.6934], ["O", 0.104, 0.9186, 0.9209], ["O", 0.8731, 0.1728, 0.962], ["O", 0.3816, 0.961, 0.9053], ["O", 0.0109, 0.9851, 0.6258], ["O", 0.8055, 0.1692, 0.6261], ["O", 0.73, 0.5554, 0.8561], ["Nb", 0.5562, 0.0662, 0.8308], ["Nb", 0.0289, 0.9358, 0.7444], ["O", 0.1431, 0.828, 0.8263], ["O", 0.6505, 0.1577, 0.668], ["O", 0.7737, 0.6804, 0.9092], ["O", 0.8295, 0.4947, 0.6646], ["O", 0.9924, 0.3422, 0.6691], ["O", 0.3018, 0.6955, 0.8018], ["O", 0.1178, 0.1682, 0.6796], ["O", 0.3084, 0.6659, 0.625], ["O", 0.6001, 0.0368, 0.7949], ["O", 0.0054, 0.3403, 0.9086], ["Ga", 0.7559, 0.0144, 0.9396], ["O", 0.4734, 0.8912, 0.8451], ["Nb", 0.1316, 0.5083, 0.8904], ["Nb", 0.5427, 0.1315, 0.9056], ["Nb", 0.449, 0.6846, 0.8381], ["O", 0.4343, 0.9887, 0.9618], ["O", 0.2757, 0.2257, 0.8073], ["O", 0.9934, 0.4969, 0.6261], ["O", 0.3165, 0.6909, 0.7442], ["Ga", 0.6233, 0.1262, 0.7058], ["O", 0.6424, 0.8572, 0.7535], ["Ga", 0.5163, 0.686, 0.673], ["O", 0.5414, 0.7043, 0.7121], ["O", 0.5397, 0.6756, 0.8691], ["O", 0.3254, 0.137, 0.6268], ["O", 0.8537, 0.7691, 0.7455]]}, "definitions": "The barrier for holes is the channel's valence edge less the insulator's, and that for electrons is the insulator's conduction edge less the channel's. By our own rule, the glass's valence edge passes over one filled level for every 20 anions, which in oxides usually puts it 0.2 to 0.7 eV under the highest, and with nitrogen can put it further. Its conduction edge passes over up to as many empty levels that are spread over fewer than ten atoms.", "run_times": ["r²SCAN and HSE06 on the channel's crystal (4 atoms): 11 s on 16 vCPUs (Intel Xeon).", "melt, quench and vibrations of the glass with PET-MAD, 6 runs (108 atoms): 2,127 to 2,762 s each on 4 vCPUs (AMD EPYC).", "r²SCAN relaxation of the glass in the DFT code, 6 runs (108 atoms): 172 to 820 s each on 16 vCPUs (AMD EPYC, Intel Xeon).", "levels of the glass in the DFT code, once with HSE06 and twice with dielectric-dependent PBE0, 6 runs (108 atoms): 312 to 695 s each on 16 vCPUs (AMD EPYC, Intel Xeon).", "melt and quench of the insulator on the channel with PET-MAD, 10 runs (291 atoms): 817 to 1,413 s each on 16 vCPUs (AMD EPYC, Intel Xeon).", "r²SCAN relaxation of the stack in the DFT code, 10 runs (381 atoms): 419 to 1,259 s each on 16 vCPUs (AMD EPYC, Intel Xeon)."]}